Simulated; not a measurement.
{"formula": "W7Mo", "space_group": "R-3m", "property": "electric field gradients and quadrupole couplings", "method": {"name": "r²SCAN", "program": "dft", "known_error": "In our tests on 74 crystals, 83 quadrupole couplings of various elements lay typically 10% from the measured ones, and within 25% four times in five, though small ones can be far off."}, "notes": ["The gradients are for atoms at rest. Vzz is the tensor's principal value of largest size. A coupling is the size of eQVzz/h, for the isotope's tabulated quadrupole moment Q (Stone, IAEA, INDC(NDS)-0833, 2021). A site's number counts its element's sites in the structure's order.", "Spin–orbit coupling is left out, which can move the gradients at and beside W. In our tests it moved some heavy elements' by next to nothing, and Bi's in Bi₂Se₃ by over half.", "We haven't compared a gradient at W1, W2 and W3 with measurement, so the known error doesn't cover it."], "caution": "Some of these results are doubtful; see the notes after them.", "structure": {"cell": {"a": 8.956, "c": 10.97}, "sites": [["W", "6c", 0, 0, 0.1251], ["W", "18h", 0.1666, 0.8334, 0.4583], ["W", "18h", 0.1666, 0.8334, 0.7083], ["Mo", "6c", 0, 0, 0.3751]], "relaxed_in": "r²SCAN", "starting_structure": "a calculated one from the Alexandria database"}, "values": {"sites": {"W1": {"Vzz_1e21_V_per_m2": 2.0, "asymmetry": 0.0}, "W2": {"Vzz_1e21_V_per_m2": 2.06, "asymmetry": 0.34}, "W3": {"Vzz_1e21_V_per_m2": 2.35, "asymmetry": 0.42}, "Mo": {"Vzz_1e21_V_per_m2": 0.83, "asymmetry": 0.0, "Vzz_axis": "along c (along its bonds to Mo and W)", "isotope": "95Mo", "quadrupole_coupling_size_MHz": 0.443, "highest_NQR_line_MHz": 0.133}}}, "ground_state": {"method": "r²SCAN", "program": "dft", "energy_above_hull_meV_per_atom": 0, "magnetic_order": "none"}, "notes_on_the_results": {"notes": ["At Mo, a coarser mesh of k-points changes the gradient by 16%.", "By Löwdin's projections, Mo's d orbitals hold 5.28 electrons, and dxy + dx²−y² − (dxz + dyz)/2 − dz² is +0.01, with z along the axis of Vzz. These counts move charge from anions to cations, so they compare only between sites with like neighbours, and to about 0.03 electron. A positive imbalance makes Vzz more positive, but uneven p orbitals, which aren't counted, often outweigh it.", "At W1, W2 and W3, a coarser mesh of k-points may change the gradient by up to a quarter, or by 0.04 × 10²¹ V/m² where it is small."]}, "run_times": {"this_property": ["r²SCAN single point with electric field gradients, 2 runs (16 atoms): 10 s (500 k-points) and 12 s (686 k-points) on 16 vCPUs (AMD EPYC).", "r²SCAN single point (16 atoms, 500 k-points): 11 s on 16 vCPUs (AMD EPYC).", "Together these used 8.8 vCPU-minutes."]}}